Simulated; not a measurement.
{"formula": "CaB2O2(OH)4", "space_group": "C2/c", "property": "Seebeck coefficient against doping and temperature", "of": {"carriers": "holes"}, "method": {"name": "Boltzmann equation at a constant relaxation time, on HSE06's bands with spin–orbit coupling, as our own script fitted them to its levels and r²SCAN's", "program": "The DFT code and BoltzTraP2 26.3.1", "known_error": "In our only tests with gaps over 1 eV in r²SCAN, on three oxides and TiCoSb, whose gaps reach 2.2 eV, it fell short of all 14 measured coefficients, typically by a third."}, "notes": ["BoltzTraP2 interpolated the bands from 227 k-points that symmetry leaves distinct, and misses further points near the edges by about 2 meV.", "Each mass is that of one parabolic band with as many holes and the same conductivity or Seebeck coefficient.", "The values without an axis are for grains of all orientations side by side. In so low a symmetry the axes are the conductivity's principal ones, which are found anew at each doping and temperature.", "While one sign of carrier conducts, the coefficient depends on how the relaxation time changes with energy, and not on its length. The second set of values has scattering in proportion to the density of states, which in doped crystals missed measurements by more, nearly always falling short, and sometimes had the wrong sign.", "Doping only moves the Fermi level in the static crystal's bands, which is crude at 10²¹ per cm³. Phonon drag and polarons are left out, and whether the crystal can be so doped or so heated isn't calculated.", "The remaining notes are on the crystal's structure and ground state.", "The gap in r²SCAN is typically 20 to 30% too narrow, by our tests."], "caution": "Some of these results are doubtful; see the notes after them.", "structure": {"cell": {"a": 10.02, "b": 9.524, "c": 4.42, "beta": 90.97}, "sites": [["Ca", "4e", 0, 0.2101, 0.25], ["H", "8f", 0.1149, 0.4759, 0.369], ["H", "8f", 0.2025, 0.2801, 0.7262], ["B", "8f", 0.2082, 0.0689, 0.8113], ["O", "8f", 0.1429, 0.2007, 0.7061], ["O", "8f", 0.142, 0.4166, 0.1997], ["O", "8f", 0.1669, 0.049, 0.1238]], "relaxed_in": "r²SCAN", "starting_structure": "a measured one from the Crystallography Open Database"}, "values": {"net_doping_per_cm3": [1e+18, 1e+19, 1e+20, 1e+21], "seebeck_coefficient_microvolt_per_K": {"300 K": [705, 507, 314, 145], "600 K": [793, 595, 397, 204], "900 K": [830, 631, 433, 236]}, "seebeck_coefficient_with_scattering_by_density_of_states_microvolt_per_K": {"300 K": [615, 418, 226, 85], "600 K": [733, 535, 338, 157], "900 K": [785, 587, 389, 196]}, "seebeck_coefficient_by_axis_microvolt_per_K": {"best conducting": {"300 K": [727, 530, 336, 166], "600 K": [808, 610, 412, 215], "900 K": [834, 636, 437, 238]}, "second": {"300 K": [685, 486, 291, 109], "600 K": [753, 554, 356, 159], "900 K": [799, 601, 403, 207]}, "third": {"300 K": [669, 471, 277, 114], "600 K": [783, 585, 388, 205], "900 K": [846, 648, 450, 259]}}, "conductivity_over_relaxation_time_1e18_per_ohm_m_s": {"300 K": [0.0084, 0.083, 0.81, 6.9], "600 K": [0.006, 0.06, 0.59, 5.5], "900 K": [0.0046, 0.046, 0.46, 4.3]}, "conductivity_over_relaxation_time_by_axis_1e18_per_ohm_m_s": {"best conducting": {"300 K": [0.014, 0.14, 1.4, 13], "600 K": [0.012, 0.12, 1.2, 11], "900 K": [0.0094, 0.094, 0.93, 8.9]}, "second": {"300 K": [0.0068, 0.068, 0.66, 5.0], "600 K": [0.0037, 0.037, 0.37, 3.1], "900 K": [0.0024, 0.024, 0.24, 2.1]}, "third": {"300 K": [0.0046, 0.046, 0.43, 2.9], "600 K": [0.0026, 0.026, 0.26, 2.2], "900 K": [0.0021, 0.021, 0.2, 1.9]}}, "fermi_level_below_the_valence_band_top_eV": {"300 K": [-0.15, -0.09, -0.02, 0.05], "600 K": [-0.36, -0.24, -0.12, 0.01], "900 K": [-0.59, -0.42, -0.24, -0.05]}, "conductivity_mass_in_electron_masses": {"300 K": [3.4, 3.4, 3.5, 4.1], "600 K": [4.7, 4.7, 4.8, 5.2], "900 K": [6.1, 6.1, 6.1, 6.5]}, "seebeck_mass_in_electron_masses": {"300 K": [5.2, 5.2, 5.3, 5.8], "600 K": [5.1, 5.1, 5.1, 4.9], "900 K": [4.5, 4.5, 4.5, 4.3]}, "highest_power_factor_over_relaxation_time_1e10_W_per_m_K2_s": {"300 K": 14, "600 K": 23, "900 K": 24}, "doping_at_that_power_factor_per_cm3": {"300 K": 9e+20, "600 K": 1e+21, "900 K": 1e+21}, "seebeck_coefficient_at_that_power_factor_microvolt_per_K": {"300 K": 152, "600 K": 204, "900 K": 236}, "gap_of_these_bands_eV": 7.59}, "ground_state": {"method": "r²SCAN", "program": "dft", "energy_above_hull_meV_per_atom": 1, "magnetic_order": "none"}, "notes_on_the_results": {"notes": ["The bands are r²SCAN's, corrected by a fit to HSE06's own levels at 45 k-points. Near the edges the fit misses a point that is left out of it by about 3 meV, on average.", "The bands have a gap of 7.59 eV, against a gap of 6.37 eV in r²SCAN with spin–orbit coupling.", "Within 0.3 eV of their top, the valence bands have maxima at a point near k = (0.1, 0, −0.45) (2 valleys), at the zone-boundary point k = (1, 0, −0.5) (one valley, 0.08 eV lower), at Γ (one valley, 0.17 eV lower), at the zone-boundary point k = (1, 0, 0) (one valley, 0.17 eV lower) and further off at other points. Here k is in the reciprocal axes of the conventional cell. Valleys with a barrier of under 15 meV between them count as one.", "The highest power factor is sought among the dopings of 10¹⁷ to 10²¹ per cm³ that give the coefficient the carriers' own sign, and leave the Fermi level within 0.5 eV of the gap. At 600 and 900 K it is still rising at one of those limits."]}, "run_times": {"this_property": ["r²SCAN+SOC single point with band energies, 5 runs (26 atoms, 40 k-points): from 8 s (bands at 9 k-points) to 48 s (bands at 80 k-points) on 16 vCPUs (AMD EPYC), summing to 2.0 min.", "Gaussian-process model of a hybrid's correction to the bands, 3 runs: 1 to 3 s each on 4 vCPUs (AMD EPYC), summing to 6 s.", "HSE06+SOC single point with band energies, 2 runs (26 atoms, 16 k-points, light settings): 97 s (bands at 20 k-points) and 1.7 min (bands at 16 k-points) on 16 vCPUs (AMD EPYC).", "BoltzTraP2, band interpolation and Boltzmann transport (26 atoms, 13 bands, 227 irreducible k-points): 6 s on 4 vCPUs (AMD EPYC).", "BoltzTraP2, band interpolation and search for valleys (26 atoms, 13 bands, 227 irreducible k-points): 3 s on 4 vCPUs (AMD EPYC).", "Together these used 86 vCPU-minutes."]}}